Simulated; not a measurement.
{"formula": "Rb2Hf(PO4)2", "space_group": "P-3", "property": "relaxed structure and formation energy", "method": {"name": "r²SCAN", "program": "dft", "known_error": "On oxides and halides in our tests, it missed measured formation enthalpies by 0.07 eV per atom and volumes by 1% on average. Its competing phases and elements may have used any of our builds. Put on one zero, their energies agreed within 0.13 meV per atom in nine of ten, but about one magnetic run in fifty ended in another state."}, "notes": ["A learned potential took the relaxation's first steps, and DFT finished it. No distortion of lower symmetry was looked for, except any that an order of spins or orbitals brings, so the crystal may be unstable against one.", "The values with spin–orbit coupling rest on a further run, with no atom moved. All the others leave it out.", "The hull is built from a list of measured and predicted phases of these elements, in the same method. Most of those were relaxed by a learned potential and then loosely by DFT, which in a few left the potential's cell as it was.", "In our tests the cohesive energies of 22 transition metals missed by 0.4 eV per atom on average, and a compound carries its elements' errors in proportion.", "A label such as O1 counts that element's sites, in the structure's order.", "The formation energy is relative to bcc Rb, hcp Hf, black P (measured enthalpies usually start from red P or else from white P, which lies higher) and O₂ molecules.", "Our list of phases has no other structure of this formula, so none was compared.", "The gap in r²SCAN is typically 20 to 30% too narrow, by our tests."], "values": {"formation_energy_eV_per_atom": -2.836, "energy_above_hull_meV_per_atom": 0, "cohesive_energy_eV_per_atom": 5.71, "band_gap_eV": 5.56, "gap_is_direct": false, "least_direct_gap_eV": 5.59, "density_g_per_cm3": 4.03, "volume_Å3_per_atom": 17.12, "magnetic_order": "none", "formation_energy_with_spin_orbit_eV_per_atom": -2.835, "band_gap_with_spin_orbit_eV": 5.56, "least_direct_gap_with_spin_orbit_eV": 5.58, "dimensions_of_bonding": 3, "is_polar": false, "nearest_neighbours_Å": {"P–O": 1.51, "Hf–O": 2.06, "Rb–O": 2.8}, "neighbours": {"Rb": "7 O (1 at 2.80, 3 at 3.03 and 3 at 3.05 Å) [3 more O at 3.61 Å]", "Hf": "6 O at 2.06 Å [HfO₆ octahedron]", "P": "4 O (1 at 1.51 and 3 at 1.55 Å)", "O1": "1 P at 1.51 Å and 4 Rb (1 at 2.80 and 3 at 3.05 Å)", "O2": "1 P at 1.55 Å, 1 Hf at 2.06 Å (P–O–Hf 152°) and 1 Rb at 3.03 Å"}, "shortest_distances_of_other_pairs_Å": {"Rb–P": 3.38}, "lowest_mixture_of_other_formulas": [{"formula": "Rb5P3O10", "space_group": "C2/c", "share_of_atoms": 0.346, "formation_energy_eV_per_atom": -2.433, "structure_is_by_analogy": true}, {"formula": "RbHf2(PO4)3", "space_group": "R-3c", "share_of_atoms": 0.346, "formation_energy_eV_per_atom": -3.0, "structure_is_by_analogy": true}, {"formula": "RbHfO(PO4)", "space_group": "Pna2_1", "share_of_atoms": 0.308, "formation_energy_eV_per_atom": -3.017, "structure_is_by_analogy": true}], "energy_above_that_mixture_meV_per_atom": -27}, "structure": {"cell": {"a": 5.274, "c": 9.238}, "sites": [["Rb", "2d", "1/3", "2/3", 0.3464], ["Hf", "1a", 0, 0, 0], ["P", "2d", "1/3", "2/3", 0.8128], ["O", "2d", "1/3", "2/3", 0.6491], ["O", "6g", 0.1098, 0.3594, 0.8705]], "relaxed_in": "r²SCAN", "before_relaxation": {"source": "a guess, made by putting other elements into another crystal's structure, and relaxing or resizing it with learned potentials", "space_group": "P-3", "cell": {"a": 5.263, "c": 9.241}, "sites": [["Rb", "2d", "1/3", "2/3", 0.346], ["Hf", "1a", 0, 0, 0], ["P", "2d", "1/3", "2/3", 0.812], ["O", "2d", "1/3", "2/3", 0.6484], ["O", "6g", 0.1093, 0.3589, 0.8701]]}}, "notes_on_the_results": {"notes": ["Through its 6 O, Hf shares corners with 6 P. Through its 4 O, P shares corners with 3 Hf. That count leaves out Rb.", "The relaxed crystal is itself among the listed phases, one built by analogy with a form of Rb₂ZrP₂O₈.", "No moments survive from a start with parallel spins.", "The band gap is indirect, from A to Γ. The least direct gap lies at Γ."]}, "run_times": {"relaxation_and_ground_state": ["The learned potential PET-MAD, first guess at the structure, which DFT may not use (13 atoms): 12 s on 4 vCPUs (AMD EPYC).", "r²SCAN single point, 3 runs (13 atoms): from 4 s (36 k-points) to 13 s (196 k-points) on 4 vCPUs, summing to 28 s.", "r²SCAN relaxation (13 atoms, 48 k-points, 7 steps): 13 s on 4 vCPUs (Intel Xeon).", "r²SCAN single point with band energies, 2 runs (13 atoms, 48 k-points): 5 s (bands at 6 k-points) and 10 s (bands at 52 k-points) on 4 vCPUs (AMD EPYC).", "r²SCAN+SOC single point with band energies (13 atoms, 36 k-points, bands at 8 k-points): 5 s on 16 vCPUs (AMD EPYC).", "Together these used 5.9 vCPU-minutes."]}}